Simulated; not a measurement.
{"formula": "CuNb2O6", "space_group": "P-1", "property": "lattice thermal conductivity", "of": {"temperature_K": 600}, "method": {"name": "the phonons' Boltzmann equation with three-phonon, four-phonon and isotope scattering but none by spins, and wave-like tunnelling between branches, on forces from r²SCAN", "program": "The DFT code, phono3py 4.13 and FourPhonon 1.3, with our own scripts for the force constants", "known_error": "In our test of r²SCAN near 300 K on 7 crystals with such strongly damped phonons, it was typically a factor of 1.4 from the measured value, and mostly too low. None of those was a metal or a magnet, or held hydrogen."}, "notes": ["The crystal is taken as perfectly ordered, and any mixing of its elements on one kind of site, as in a solid solution, would usually lower the conductivity, and greatly if their masses differ widely.", "The conductivity is a mean over directions, for the perfect lattice as it is at 0 K, whether or not that survives to this temperature.", "The force constants were fitted to the forces in 78 randomly displaced supercells, with Born charges found by perturbation theory with PBEsol+U, on the crystal as relaxed in that, with a U of 7 eV on Cu.", "The forces are those of the antiferromagnetic state that was calculated, at 0 K. Heat that the spins carry is left out, and so is their scattering of phonons. That scattering would lower the lattice's part, above all where the spins are disordered. In our test at 300 K, MnF₂, MnO and MnTe, and NiO and Fe₂O₃ with a U, came out at 0.7 to 1.4 times their measured conductivities, but Cr₂O₃ at 3.4 times.", "The strongest bonds set the cubic forces' share, which says little of a loosely held atom.", "The carriers' medians are weighted by the heat that each mode carries, and that of the free path needn't be the product of the other two. These medians follow whichever modes still carry the heat, so more scattering can raise them.", "Branches are counted from the lowest at each wavevector.", "The phonons' mesh has 1,287 wavevectors, and a listed mode's share of the heat is that of all its equivalent wavevectors together. The modes nearest Γ also stand for the longer waves that the mesh misses, so their shares, and those of the lowest frequencies, depend on the mesh.", "Tunnelling between branches is in the conductivity, and is left out of the shares of the heat and of the medians.", "An element's sites are numbered in the order in which the structure lists them.", "The heat capacity and the diffusivity too are the vibrations' alone.", "Wavevectors q are in the reciprocal axes of the conventional cell.", "The remaining notes are on the crystal's structure and ground state.", "r²SCAN can choose the wrong magnetic order, or give one to a crystal that really has none."], "caution": "Some of these results are doubtful; see the notes after them.", "values": {"conductivity_W_per_m_K": 4.1, "conductivity_by_axis_W_per_m_K": {"a": 4.8, "b": 4.6, "c": 3.3}, "principal_conductivities_W_per_m_K": [3.1, 3.8, 5.6], "isotopically_pure_conductivity_W_per_m_K": 4.1, "conductivity_in_100_nm_grains_W_per_m_K": 3.5, "conductivity_by_axis_within_one_100_nm_grain_W_per_m_K": {"a": 4.1, "b": 3.7, "c": 2.8}, "frequency_below_which_heat_is_carried_in_100_nm_grains_cm-1": {"50%": 97, "90%": 412}, "percent_of_heat_by_the_lowest_three_branches_in_100_nm_grains": 60, "lattice_thermal_diffusivity_mm2_per_s": 1.4, "isochoric_heat_capacity_MJ_per_m3_K": 3.06, "heat_carriers": {"median_free_path_nm": 8.1, "median_speed_km_per_s": 3.0, "median_lifetime_ps": 2.9, "percent_of_heat_capacity_that_carries_half_the_heat": 1.8}, "frequency_below_which_heat_is_carried_cm-1": {"50%": 80, "90%": 347}, "percent_of_heat_by_frequency_cm-1": {"0 to 100": 60, "100 to 200": 18, "200 to 300": 9, "300 to 400": 4, "400 to 500": 2, "500 to 600": 2, "over 600": 4}, "percent_of_heat_by_branch": {"1": 23, "2": 23, "3": 21, "4": 4, "5": 3, "6": 3, "7 to 27": 24}, "modes_that_carry_the_most_heat": [{"branch": 1, "at": "q = (0, 1/11, 1/11)", "equivalent_wavevectors": 2, "frequency_cm-1": 19, "speed_km_per_s": 2.8, "lifetime_ps": 90, "percent_of_heat": 2.0}, {"branch": 2, "at": "q = (1/13, 0, 0)", "equivalent_wavevectors": 2, "frequency_cm-1": 23, "speed_km_per_s": 3.3, "lifetime_ps": 48, "percent_of_heat": 1.7}, {"branch": 3, "at": "q = (0, 1/11, 1/11)", "equivalent_wavevectors": 2, "frequency_cm-1": 40, "speed_km_per_s": 5.9, "lifetime_ps": 16, "percent_of_heat": 1.6}, {"branch": 1, "at": "q = (1/13, 0, 0)", "equivalent_wavevectors": 2, "frequency_cm-1": 18, "speed_km_per_s": 3.1, "lifetime_ps": 46, "percent_of_heat": 1.4}, {"branch": 2, "at": "q = (0, 1/11, 1/11)", "equivalent_wavevectors": 2, "frequency_cm-1": 26, "speed_km_per_s": 4.0, "lifetime_ps": 27, "percent_of_heat": 1.3}, {"branch": 1, "at": "q = (0, 0, 1/9)", "equivalent_wavevectors": 2, "frequency_cm-1": 16, "speed_km_per_s": 2.7, "lifetime_ps": 64, "percent_of_heat": 1.2}, {"branch": 3, "at": "q = (1/13, 0, 0)", "equivalent_wavevectors": 2, "frequency_cm-1": 44, "speed_km_per_s": 5.9, "lifetime_ps": 10, "percent_of_heat": 1.2}, {"branch": 3, "at": "q = (1/13, 1/11, 1/11)", "equivalent_wavevectors": 2, "frequency_cm-1": 48, "speed_km_per_s": 5.9, "lifetime_ps": 11, "percent_of_heat": 1.1}], "heat_capacity_weighted_anharmonic_linewidth_percent_of_frequency": 4.4, "cubic_forces_at_classical_thermal_displacements_percent_of_harmonic": 21, "four_phonon_percent_of_heat_carrying_phonons_scattering": 13, "tunnelling_percent_of_conductivity": 14}, "structure": {"cell": {"a": 3.849, "b": 5.148, "c": 6.534, "alpha": 66.04, "beta": 85.95, "gamma": 71.2}, "sites": [["Cu", "1a", 0, 0, 0], ["Nb", "2i", 0.1712, 0.636, 0.6416], ["O", "2i", 0.0152, 0.9746, 0.7085], ["O", "2i", 0.2442, 0.3052, 0.8974], ["O", "2i", 0.3134, 0.3937, 0.4263]], "relaxed_in": "r²SCAN", "starting_structure": "a calculated one from the Open Quantum Materials Database"}, "ground_state": {"method": "r²SCAN", "program": "dft", "energy_above_hull_meV_per_atom": 31, "magnetic_order": "antiferromagnetic"}, "notes_on_the_results": {"notes": ["The direction of the lowest principal value lies 28° from the normal to a and b.", "The conductivity would be 14% higher without four-phonon scattering, and unchanged in the relaxation-time approximation.", "Our own correction for the longest sound waves, which phono3py's mesh samples poorly, gives 9% of the conductivity.", "The grains' walls are taken to scatter every phonon. The conductivity in grains includes 0.59 W/(m K) of tunnelling, which was calculated again with the walls' scattering added to the modes' widths. The values by axis within one grain include tunnelling.", "Tunnelling isn't calculated again for the mean values without four-phonon scattering and with one isotope of each element, but is held at 0.59 W/(m K).", "By the fitted force constants, the lowest optical mode at Γ is 123 cm⁻¹, moving the atoms mostly along a, with 73% of its kinetic energy on Cu and 23% on Nb; and the lowest mode of the waves that double the cell, at q = (1/2, 0, 1/2), is 29 cm⁻¹, moving the atoms mostly along a, with 61% of its kinetic energy on Cu and 34% on O (20% on O2). Under 40 cm⁻¹ the fit can be off by tens of cm⁻¹, and can hide a weak instability. A mode can be low because its atoms are heavy, so these shares needn't show which atom is held most loosely.", "At 600 K its phonons are strongly damped. Heat then also shifts their frequencies, which is left out, and can change the value by a third or more.", "A separate calculation of its harmonic spectrum, by frozen waves, found no imaginary mode at its own wavevectors.", "The remaining notes are on the crystal's structure and ground state.", "Another structure of this formula, a measured one (COD 1006090) in space group P2_1/c, lies 29 meV per atom below the crystal.", "A non-collinear magnetic order, of which none was calculated, is likely to be lower.", "Without a U, the gap in r²SCAN of a compound with moments on an open d shell can be several times too narrow."]}, "run_times": {"this_property": ["Drawing of randomly displaced supercells: 2 s on 4 vCPUs (Intel Xeon).", "r²SCAN single point, 82 runs (spin-polarised): from 17 s (54 atoms, 12 k-points) to 1.7 min (90 atoms, 20 k-points) on 16 vCPUs, summing to 52 min.", "PBEsol+U single point, 4 runs (18 atoms, spin-polarised): from 8 s (30 k-points, light settings) to 11 s (40 k-points) on 4 vCPUs (AMD EPYC), summing to 39 s.", "PBEsol+U single point (18 atoms, 196 k-points, spin-polarised): 20 s on 16 vCPUs (AMD EPYC).", "PBEsol+U search for the lowest filling of the orbitals, 2 runs (18 atoms, 12 k-points, spin-polarised, light settings): 5 to 13 s each on 4 vCPUs (AMD EPYC).", "PBEsol+U relaxation (18 atoms, 40 k-points, spin-polarised, 7 steps): 13 s on 16 vCPUs (AMD EPYC).", "PBEsol+U single point with band energies, 3 runs (18 atoms, 196 k-points, spin-polarised): from 18 s (bands at 30 k-points) to 27 s (bands at 164 k-points) on 16 vCPUs (AMD EPYC), summing to 66 s.", "PBEsol+U DFPT permittivity and Born charges with their ground state (18 atoms, 80 k-points, further k-points of its own for the field's response, spin-polarised): 71 s on 16 vCPUs (AMD EPYC).", "phono3py and FourPhonon, phonon Boltzmann transport with three-phonon scattering and randomly sampled four-phonon processes, after a fit of force constants to given forces (9 atoms, 1,287 three-phonon q-points): 9.8 min on 16 vCPUs (AMD EPYC).", "Together these used 17 vCPU-hours."]}}